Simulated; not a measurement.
{"formula": "LiCoS2", "space_group": "P-3m1", "property": "electric field gradients and quadrupole couplings", "method": {"name": "r²SCAN", "program": "dft", "known_error": "In our tests on 74 crystals, 83 quadrupole couplings of various elements lay typically 10% from the measured ones, and within 25% four times in five, though small ones can be far off."}, "notes": ["The gradients are for atoms at rest. Vzz is the tensor's principal value of largest size. A coupling is the size of eQVzz/h, for the isotope's tabulated quadrupole moment Q (Stone, IAEA, INDC(NDS)-0833, 2021)."], "caution": "The crystal's structure or ground state is in some doubt; see the notes after the results.", "structure": {"cell": {"a": 3.383, "c": 5.724}, "sites": [["Li", "1a", 0, 0, 0], ["Co", "1b", 0, 0, 0.5], ["S", "2d", "1/3", "2/3", 0.2948]], "relaxed_in": "r²SCAN", "starting_structure": "a calculated one from the Materials Project"}, "values": {"sites": {"Li": {"Vzz_1e21_V_per_m2": -0.025, "asymmetry": 0.0, "isotope": "7Li", "quadrupole_coupling_size_MHz": 0.024, "highest_NQR_line_MHz": 0.012}, "Co": {"Vzz_1e21_V_per_m2": 2.05, "asymmetry": 0.0, "Vzz_axis": "along c", "isotope": "59Co", "quadrupole_coupling_size_MHz": 20.8, "highest_NQR_line_MHz": 4.46}, "S": {"Vzz_1e21_V_per_m2": -2.95, "asymmetry": 0.0, "isotope": "33S", "quadrupole_coupling_size_MHz": 4.96, "highest_NQR_line_MHz": 2.48}}}, "ground_state": {"method": "r²SCAN", "program": "dft", "energy_above_hull_meV_per_atom": 0, "magnetic_order": "none"}, "notes_on_the_results": {"notes": ["By Löwdin's projections, Co's d orbitals hold 7.74 electrons, and dxy + dx²−y² − (dxz + dyz)/2 − dz² is 0.00, with z along the axis of Vzz. These counts move charge from anions to cations, so they compare only between sites with like neighbours, and to about 0.03 electron. A positive imbalance makes Vzz more positive, but uneven p orbitals, which aren't counted, often outweigh it.", "The remaining notes are on the crystal's structure and ground state.", "Learned potentials relaxed some other structures of this formula and put them higher, and DFT didn't calculate them, so one may still be lower.", "At its size, the gap in r²SCAN is typically 20 to 40% too narrow, by our tests, and can be under half the real one."]}, "run_times": {"this_property": ["r²SCAN single point with electric field gradients (4 atoms, 847 k-points): 5 s on 4 vCPUs (Intel Xeon).", "r²SCAN single point (4 atoms, 847 k-points): 5 s on 4 vCPUs (Intel Xeon).", "Together these used 40 vCPU-seconds."]}}